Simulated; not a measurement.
{"formula": "FeGe", "space_group": "P6/mmm", "property": "relaxed structure and ground state", "method": {"name": "BEEF-vdW", "program": "VASP 6.6.1", "in_general": "The crystal is relaxed with density functional theory in VASP, a plane-wave PAW code, using BEEF-vdW, a nonlocal van der Waals functional that was trained on molecules, solids and surfaces, with spin. DFT starts from a learned potential's guess (PET-MAD or PET-OMat) where that lies near the starting structure, and from the starting structure too where the guess goes far. A few collinear magnetic orders are tried wherever a moment survives, and the relaxation keeps the starting symmetry unless such an order lowers it. All this is at 0 K, for perfectly ordered crystals, without zero-point energy, spin–orbit coupling or a Hubbard U. VASP gives the energies, forces and stresses, and our own optimiser moves the atoms and the cell, with the stress corrected for the finite cutoff."}, "values": {"volume_Å3_per_atom": 14.76, "density_g_per_cm3": 7.23, "formation_energy_eV_per_atom": -0.046, "band_gap_eV": 0.0, "magnetic_order": "antiferromagnetic", "net_spin_moment_μB_per_formula_unit": 0.0, "largest_atomic_spin_moment_μB": 1.78}, "structure": {"cell": {"a": 4.992, "c": 4.104}, "sites": [["Fe", "3f", 0.5, 0, 0], ["Ge", "1a", 0, 0, 0], ["Ge", "2d", "1/3", "2/3", 0.5]], "relaxed_in": "BEEF-vdW", "starting_structure": "a calculated one from the Materials Project", "before_relaxation": {"space_group": "P6/mmm", "cell": {"a": 4.998, "c": 4.116}, "sites": [["Fe", "3f", 0.5, 0, 0], ["Ge", "1a", 0, 0, 0], ["Ge", "2d", "1/3", "2/3", 0.5]]}}, "notes_on_the_results": {"notes": ["Relaxed FeGe: space group P6/mmm, 6 atoms in the primitive cell, 14.76 Å³ per atom, 7.23 g/cm³", "Neighbours: Fe has 4 Fe at 2.50 Å and 6 Ge (2 at 2.50 and 4 at 2.51 Å). Ge1 has 6 Fe at 2.50 Å. Ge2 has 6 Fe at 2.51 Å and 3 Ge at 2.88 Å.", "Formation energy: −0.046 eV per atom, from ferromagnetic bcc Fe (space group Im-3m) and Ge (space group Fd-3m).", "Magnetism: antiferromagnetic, with no net moment. Spins are parallel out to 2.50 Å, and opposed in all of the Fe–Fe pairs at 4.10 Å and in none at 4.32 Å. The spins form alternating (001) layers, 4.1 Å apart. The moments within atomic spheres, whose radii are about 0.4 of each atom's shortest bond and so grow with it, are Fe ±1.78, Ge1 ±0.10 μB.", "This is the lowest state found from 14 collinear starts. On the structure relaxed from parallel spins, rougher runs with fewer k-points give the states these energies in meV per Fe, by the share of Fe–Fe pairs that are opposed: this order (none at 2.49 Å, all at 4.09 Å and none at 4.32 Å), −18.0; parallel, 0; 1/3 at 2.49 Å, all at 4.09 Å and 2/3 at 4.32 Å, +58; 1/3 at 2.49 Å, none at 4.09 Å and 2/3 at 4.32 Å, +75. With each relaxed and with the full k-points, this state lies 21 meV per Fe below parallel spins. The list leaves out further states, from +97 up.", "Band gap (BEEF-vdW): none, so it is a metal. The density of states at the Fermi level, averaged over about 0.1 eV, is 0.75 per eV per atom."]}, "run_times": {"this_calculation": ["VASP, BEEF-vdW single point, 21 runs: from 44 s (6 atoms, 392 k-points, light settings) to 8.7 min (12 atoms, 384 k-points, spin-polarised) on 16 vCPUs, summing to 86 min.", "The learned potential PET-OMat, finite-difference Hessian to precondition DFT's relaxation, 7 runs: from 9 s (6 atoms) to 11 s (12 atoms) on 4 vCPUs (AMD EPYC), summing to 68 s.", "VASP, BEEF-vdW relaxation, 7 runs (spin-polarised): from 4.0 min (6 atoms, 288 k-points, 3 steps) to 19 min (12 atoms, 144 k-points, 5 steps) on 16 vCPUs, summing to 75 min.", "VASP, BEEF-vdW single point with band energies (12 atoms, 384 k-points, bands at 88 k-points, spin-polarised): 11 min on 16 vCPUs (Intel Xeon).", "Together these used 46 vCPU-hours."]}}